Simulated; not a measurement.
{"formula": "C8H16Br2S2Se", "space_group": "C2/c", "property": "refractive index and optical absorption", "method": {"name": "r²SCAN+rVV10 by independent particles, moved to HSE06's gap, without excitons, local fields, phonons or spin–orbit coupling", "program": "dft", "known_error": "In our tests on three crystals of molecules or rare-gas atoms the refractive index was 6 to 9% too high, partly because their relaxed cells are denser than the measured ones."}, "notes": ["Local fields, which are strong in a molecule or a molecular ion, would lower the index most along its bonds, and can halve the birefringence.", "The onsets rest on HSE06's gap, which is too narrow in such crystals, and leave out excitons, which lower a real edge and so take back much of that error, or reverse it. In our two tests, that gap lay 0.3 and 0.4 eV above the measured edge of absorption.", "Coordinates of k are in the reciprocal axes of the conventional cell.", "The remaining notes are on the crystal's structure and ground state.", "In a crystal of molecules, the gap in r²SCAN+rVV10 was typically 35 to 45% narrower than by G₀W₀ in our tests."], "values": {"refractive_index_at_long_wavelengths": 2.01, "electronic_permittivity": 4.06, "refractive_index_at_589_nm": 2.13, "refractive_index_at_589_nm_by_polarisation": {"at 15° from c": 1.81, "along b": 2.23, "at 38° from a": 2.31}, "birefringence_at_long_wavelengths": 0.381, "birefringence_at_589_nm": 0.501, "abbe_number": 11, "onset_of_direct_absorption_at_1_per_μm_eV": 3.29, "onset_above_band_gap_eV": 0.18, "onset_of_direct_absorption_at_10_per_μm_eV": 3.51, "direct_absorption_at_589_nm_per_μm": 0, "efficiency_of_an_ideal_solar_cell_0.5_μm_thick_by_direct_absorption_percent": 2.3}, "structure": {"cell": {"a": 15.807, "b": 9.274, "c": 9.285, "beta": 113.02}, "sites": [["C", "8f", 0.083, 0.3948, 0.1556], ["C", "8f", 0.1155, 0.3355, 0.0336], ["C", "8f", 0.1515, 0.3405, 0.3128], ["C", "8f", 0.1637, 0.1789, 0.2958], ["H", "8f", 0.0142, 0.3532, 0.1319], ["H", "8f", 0.0637, 0.3343, 0.9146], ["H", "8f", 0.0798, 0.5126, 0.1507], ["H", "8f", 0.1117, 0.1144, 0.3162], ["H", "8f", 0.1284, 0.3588, 0.4078], ["H", "8f", 0.1775, 0.3894, 0.0355], ["H", "8f", 0.2172, 0.3954, 0.342], ["H", "8f", 0.2318, 0.1399, 0.3703], ["Se", "4a", 0, 0, 0], ["S", "8f", 0.149, 0.1491, 0.0916], ["Br", "8f", 0.1108, 0.1911, 0.6773]], "relaxed_in": "r²SCAN+rVV10", "starting_structure": "a measured one from the Crystallography Open Database"}, "ground_state": {"method": "r²SCAN+rVV10", "program": "dft", "energy_above_hull_meV_per_atom": 35, "magnetic_order": "none"}, "notes_on_the_results": {"notes": ["Every transition is moved up by 0.80 eV, which makes the least direct gap 3.14 eV, as in HSE06. The band gap in HSE06 is 3.11 eV, and without phonons nothing is absorbed between the two.", "The transition across r²SCAN+rVV10's least direct gap, at the zone-boundary point k = (1, 0, 0), is forbidden or nearly so: its Kane energy 2|p|²/m is under 0.01 eV. The first transition at that point whose mean Kane energy is 1 eV or more lies 0.36 eV higher.", "Some polarisation reaches 1 per μm at 3.26 eV, and at 3.71 eV all of them do, a spread of 0.45 eV. The first polarisation lies along b and the last at 15° from c, 90° apart.", "Up to 10 eV, the mean ε₂, smoothed by 0.1 eV, has peaks of 6.7 at 3.9 eV, 4.3 at 4.8 eV, 2.4 at 7.0 eV and 4.4 at 9.6 eV.", "Sunlight (AM1.5G) offers 1.3 mA/cm² above the band gap of 3.11 eV, of which a film 500 nm thick on a mirror, with no reflection at its front, absorbs 0.9. With only the radiative loss of a perfect absorber with that gap, a film's efficiency would be 2.3%."]}, "run_times": {"this_property": ["HSE06 single point with band energies (58 atoms, 18 k-points, bands at 4 k-points): 29 s on 32 vCPUs (Intel Xeon).", "r²SCAN+rVV10 single point with independent-particle optics (58 atoms, 3×3×3 k-mesh, 237 bands, k·p interpolation between the k-points): 44 s on 16 vCPUs (Intel Xeon).", "r²SCAN+rVV10 single point with independent-particle optics (58 atoms, 3×3×3 k-mesh, 1 k-point for the optics, 77 empty bands): 27 s on 16 vCPUs (Intel Xeon).", "Together these used 34 vCPU-minutes."]}}